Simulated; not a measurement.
{"property": "the formation energy and dipole of a step, from a vicinal face", "crystal": "hcp Co", "terrace": "(0001)", "step": "the close-packed steps (A and B in turn)", "vicinal_face": "(01-18)", "PBEsol_sizes_ang": {"terraces' width": 8.5, "step's period": 2.45, "step's height": 1.98}, "series": ["The close-packed steps (A and B in turn) on Co(0001), by the terraces' width", "The close-packed steps (A and B in turn) between (0001) terraces, on the (01-18) faces of hcp crystals, by the crystal"], "method": "Plane-wave PAW DFT in VASP 6.6.1, in r²SCAN+rVV10, PBEsol, RPBE and LDA, with the dataset Co (made for PBE), a cutoff of 400 eV and 0.3 eV of first-order Methfessel–Paxton smearing, from which the energies are extrapolated to none. In rVV10, b is 11.95. PBEsol relaxed the atoms, keeping their symmetry, until no force passed 0.009 eV/Å, with rough real-space projectors and 18 k-points in the whole zone. Each method's energy is a single point on that structure, stretched to the method's own bulk lattice, on 96 k-points in PBEsol and as dense a mesh in the others. Each slab's energy includes a small correction for the truncation of its Ewald sum. The runs began ferromagnetic, with collinear spins. There is no spin–orbit, zero-point or thermal term. No reconstruction was tried, though some real faces and edges have one.", "definitions": "A vicinal face is a regular staircase of terraces and steps, each one layer high. The step's energy is the face's energy less that of its terraces, for each period or length of step, so it includes the steps' interaction at this spacing. The terraces' part is read from a straight line through the energies of relaxed flat slabs of 4 to 13 layers, whose single points have 2025 k-points, at as many Co atoms for the area projected on the terrace. That fit, and the mean that gives the terrace's work function, weight the thicker slabs more. The crystal's two sorts of layer take turns, so the values are means over the two steps of a cell. The dipole is the fall in the work function from the flat terrace's, times the face's area for each period of step and the vacuum's permittivity, and is positive with its positive end outward. Each slab was cut from the bulk crystal with a centre of inversion, so that its two faces are alike, and no atom is held. Lengths are in Å, and atoms are listed from the outermost in. Neighbours are those within 2.92 Å as cut. An atom's move and the mean change in its distances to them are from the slab as cut. Its d centre is the mean energy of its filled d states, relative to the Fermi level. Its moment is that within its PAW sphere.", "known_errors": "This method missed our check against 13 measured step energies, some of which are free energies at high temperature. r²SCAN+rVV10's median error was 17% (PBEsol 11%, LDA 14%, RPBE 41%), within our mark of 20%, but only 61% of clearly different pairs came in the right order, where we asked for 80%. Its eight values on Cu, Ag, Pt and Pb were all within 20%, and two on TiN(100) within 31%. On Nb(110) it was five times the measured value, whose surface probably held oxygen. Its dipoles were 28% under the measured one on Cu(111), and 76% under on Pt(111). In PBEsol tests, steps' energies on Cu(111), Cu(100), Ru(0001), Mo(110) and Ir(111) stayed within ±1.5% in slabs 16 to 24 Å thick. Al's were up to 17% higher at 18 Å than at 24 Å with a denser k-mesh and wider smearing, and their dipoles were up to 3.5 times as large, or of the other sign. From 24 to 36 Å, four of Al's then stayed within ±3%, though their dipoles still moved by 10 to 28%. One on Ir(110) varied by ±9% from 18 to 30 Å, one on Pb(100) by ±10% from 18 to 24 Å, and one on Pb(111) by ±13% from 18 to 36 Å. On wide terraces of Cu and Ag, a k-mesh 1.7 times as dense each way moved them by 1 to 3%. Relaxing in each method moved those on Cu, Ru, Mo and TiN(100) by at most 0.5%. None of 13 steps found a lower structure when shaken in a cell twice as long. For cobalt, r²SCAN+rVV10 may be unreliable. Unlike PBEsol, RPBE and the LDA, it puts the fcc crystal below the hcp one in our runs, and its energies of steps on fcc Co(100) are 53 to 71% above PBEsol's.", "step_energy_meV_per_period": {"r²SCAN+rVV10": 471, "PBEsol": 475, "RPBE": 390, "LDA": 503}, "step_energy_meV_per_ang": {"r²SCAN+rVV10": 191.1, "PBEsol": 193.4, "RPBE": 155.1, "LDA": 207.0}, "agreement": "The methods agree on its sign, and their range is 25% of their mean.", "changes_in_PBEsol's_energy_per_period_in_numerical_checks": {"a slab about 13 Å thick in place of 18": "-2 meV (0%)", "a k-mesh about 1.25 times as coarse each way": "+0 meV (0%)", "the two flat slabs of the nearest thicknesses in place of the line through all": "-2 meV (0%)"}, "vicinal_face's_surface_energy_J_per_m2": {"r²SCAN+rVV10": 2.811, "PBEsol": 2.812, "RPBE": 2.094, "LDA": 3.076}, "vicinal_face's_work_function_eV": {"r²SCAN+rVV10": 4.72, "PBEsol": 4.77, "RPBE": 4.43, "LDA": 5.07}, "step_dipole_debye_per_period": {"r²SCAN+rVV10": 0.21, "PBEsol": 0.193, "RPBE": 0.182, "LDA": 0.18}, "change_in_PBEsol's_dipole_on_the_thinner_slab": "-0.002 debye (1%)", "in_PBEsol": {"missing_neighbours_per_period_beyond_the_terraces'": 2.0, "estimate_from_the_terrace's_energy_and_square_roots_of_neighbour_counts_meV_per_period": 614, "fall_in_the_step's_energy_by_relaxation_meV_per_period": 38, "slab": {"face": "(01-18)", "atoms": {"Co": 72}, "thickness_in_the_terrace's_layers": 9.0, "cell_ang": [[2.454, 0.0, 0.0], [0.0, 17.456, 0.0], [0.0, 0.0, 29.0]], "upper_face's_atoms_that_lack_neighbours": ["Co at 1.23 14.70 22.91; 7 neighbours; moved by +0.00 -0.04 -0.10; bonds -1.8%; d centre -2.01 eV; 1.81 μB", "Co at 0.00 5.29 22.75; 7 neighbours; moved by +0.00 -0.04 -0.11; bonds -2.0%; d centre -1.98 eV; 1.79 μB", "Co at 0.00 12.66 22.47; 9 neighbours; moved by +0.00 -0.01 -0.06; bonds -1.1%; d centre -2.04 eV; 1.68 μB", "Co at 1.23 3.25 22.33; 9 neighbours; moved by +0.00 -0.01 -0.05; bonds -1.1%; d centre -2.04 eV; 1.69 μB", "Co at 1.23 10.61 22.01; 9 neighbours; moved by +0.00 +0.00 -0.04; bonds -0.8%; d centre -2.04 eV; 1.70 μB", "Co at 0.00 1.19 21.86; 9 neighbours; moved by +0.00 +0.00 -0.03; bonds -0.9%; d centre -2.05 eV; 1.70 μB", "Co at 0.00 8.54 21.56; 9 neighbours; moved by +0.00 +0.00 -0.02; bonds -0.8%; d centre -2.05 eV; 1.72 μB", "Co at 1.23 16.58 21.47; 10 neighbours; moved by +0.00 +0.01 +0.06; bonds +0.0%; d centre -2.10 eV; 1.68 μB", "Co at 1.23 6.49 21.13; 11 neighbours; moved by +0.00 +0.02 +0.04; bonds -0.4%; d centre -2.17 eV; 1.58 μB"]}}, "terrace's_surface_energy_J_per_m2": {"r²SCAN+rVV10": 2.528, "PBEsol": 2.523, "RPBE": 1.865, "LDA": 2.764}, "terrace's_work_function_eV": {"r²SCAN+rVV10": 5.08, "PBEsol": 5.11, "RPBE": 4.74, "LDA": 5.39}, "bulk_lattices_ang": {"r²SCAN+rVV10": {"a": 2.465, "c": 4.004}, "PBEsol": {"a": 2.454, "c": 3.961}, "RPBE": {"a": 2.514, "c": 4.067}, "LDA": {"a": 2.43, "c": 3.918}}, "bulk_moments_muB": {"r²SCAN+rVV10": 1.8, "PBEsol": 1.59, "RPBE": 1.66, "LDA": 1.51}, "run_times": ["r²SCAN+rVV10 fit of a bulk lattice, in VASP (2 atoms): 2,502 s on 16 vCPUs (AMD EPYC).", "PBEsol fit of a bulk lattice, in VASP (2 atoms): 775 s on 16 vCPUs (AMD EPYC).", "RPBE fit of a bulk lattice, in VASP (2 atoms): 839 s on 16 vCPUs (AMD EPYC).", "LDA fit of a bulk lattice, in VASP (2 atoms): 757 s on 16 vCPUs (AMD EPYC).", "PBEsol relaxation of a slab, in VASP, 2 runs (52 to 72 atoms): 2,507 to 5,333 s each on 32 vCPUs (AMD EPYC, Intel Xeon).", "r²SCAN+rVV10 single point of a slab, in VASP (72 atoms): 25,176 s on 32 vCPUs (AMD EPYC).", "PBEsol relaxation of a slab, in VASP, 10 runs (4 to 13 atoms): 92 to 973 s each on 16 vCPUs (AMD EPYC).", "r²SCAN+rVV10 single point of a slab, in VASP, 11 runs (4 to 13 atoms): 353 to 4,130 s each on 16 vCPUs (AMD EPYC, Intel Xeon).", "PBEsol single point of a slab, in VASP, 3 runs (52 to 72 atoms): 6,571 to 17,180 s each on 32 vCPUs (AMD EPYC).", "PBEsol single point of a slab, in VASP, 11 runs (4 to 13 atoms): 109 to 1,658 s each on 16 vCPUs (AMD EPYC).", "RPBE single point of a slab, in VASP (72 atoms): 10,492 s on 32 vCPUs (Intel Xeon).", "RPBE single point of a slab, in VASP, 11 runs (4 to 13 atoms): 114 to 1,764 s each on 16 vCPUs (AMD EPYC).", "LDA single point of a slab, in VASP (72 atoms): 31,191 s on 32 vCPUs (Intel Xeon).", "LDA single point of a slab, in VASP, 11 runs (4 to 13 atoms): 99 to 1,469 s each on 16 vCPUs (AMD EPYC)."]}